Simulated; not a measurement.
{"formula": "Ca4CuAg3", "space_group": "Pmm2", "property": "relaxed structure and formation energy", "method": {"name": "r²SCAN", "program": "dft", "known_error": "On alloys and other crystals with few anions or none in our tests, it missed measured formation enthalpies by 0.05 eV per atom and volumes by 1.5% on average. Its competing phases and elements may have used any of our builds. Put on one zero, their energies agreed within 0.13 meV per atom in nine of ten, but about one magnetic run in fifty ended in another state."}, "notes": ["A learned potential took the relaxation's first steps, and DFT finished it. No distortion of lower symmetry was looked for, except any that an order of spins or orbitals brings, so the crystal may be unstable against one.", "The hull is built from a list of measured and predicted phases of these elements, in the same method. Most of those were relaxed by a learned potential and then loosely by DFT, which in a few left the potential's cell as it was.", "In our tests the cohesive energies of 22 transition metals missed by 0.4 eV per atom on average, and a compound carries its elements' errors in proportion.", "The states at the Fermi level are averaged over about 0.1 eV.", "A label such as Ca1 counts that element's sites, in the structure's order.", "The formation energy is relative to fcc Ca, fcc Cu and fcc Ag.", "Our list of phases has no other structure of this formula, so none was compared."], "structure": {"cell": {"a": 4.133, "b": 4.532, "c": 11.128}, "sites": [["Ca", "1a", 0, 0, 0], ["Ca", "1b", 0, 0.5, 0.2912], ["Ca", "1c", 0.5, 0, 0.5114], ["Ca", "1d", 0.5, 0.5, 0.7873], ["Cu", "1a", 0, 0, 0.7124], ["Ag", "1b", 0, 0.5, 0.5837], ["Ag", "1c", 0.5, 0, 0.2219], ["Ag", "1d", 0.5, 0.5, 0.0722]], "relaxed_in": "r²SCAN", "before_relaxation": {"source": "a calculated one from the Alexandria database", "space_group": "Pmm2", "cell": {"a": 4.227, "b": 4.489, "c": 11.271}, "sites": [["Ca", "1a", 0, 0, 0], ["Ca", "1b", 0, 0.5, 0.2909], ["Ca", "1c", 0.5, 0, 0.5114], ["Ca", "1d", 0.5, 0.5, 0.787], ["Cu", "1a", 0, 0, 0.7169], ["Ag", "1b", 0, 0.5, 0.5813], ["Ag", "1c", 0.5, 0, 0.2246], ["Ag", "1d", 0.5, 0.5, 0.0697]]}}, "values": {"formation_energy_eV_per_atom": -0.245, "energy_above_hull_meV_per_atom": 13, "cohesive_energy_eV_per_atom": 2.85, "band_gap_eV": 0.0, "states_at_fermi_level_per_eV_per_atom": 0.59, "unenhanced_sommerfeld_coefficient_mJ_per_K2_per_mol_of_atoms": 1.4, "density_g_per_cm3": 4.36, "volume_Å3_per_atom": 26.05, "magnetic_order": "none", "dimensions_of_bonding": 3, "is_polar": true, "nearest_neighbours_Å": {"Cu–Ag": 2.68, "Ag–Ag": 2.81, "Ca–Cu": 3.05, "Ca–Ag": 3.07}, "neighbours": {"Ca1": "6 Ag (4 at 3.17 and 2 at 3.22 Å), 1 Cu at 3.20 Å and 6 Ca (4 at 3.87 and 2 at 3.95 Å)", "Ca2": "7 Ag (4 at 3.16, 2 at 3.20 and 1 at 3.25 Å) and 6 Ca (4 at 3.92 and 2 at 3.95 Å)", "Ca3": "2 Cu at 3.05 Å, 5 Ag (4 at 3.17 and 1 at 3.22 Å) and 6 Ca (2 at 3.82 and 4 at 3.92 Å)", "Ca4": "3 Ag (2 at 3.07 and 1 at 3.17 Å), 4 Cu at 3.18 Å and 6 Ca (2 at 3.82 and 4 at 3.87 Å)", "Cu": "2 Ag at 2.68 Å (115° apart) and 7 Ca (2 at 3.05, 4 at 3.18 and 1 at 3.20 Å)", "Ag1": "2 Cu at 2.68 Å (115° apart) and 7 Ca (2 at 3.07, 4 at 3.17 and 1 at 3.25 Å)", "Ag2 and Ag3": "2 Ag at 2.81 Å (107° apart) and 7 Ca at 3.16 to 3.22 Å"}, "lowest_mixture_of_other_formulas": [{"formula": "CaAg", "space_group": "Cmcm", "share_of_atoms": 0.45, "formation_energy_eV_per_atom": -0.306, "structure_is_from": "the Materials Project"}, {"formula": "Ca5Ag3", "space_group": "I4/mcm", "share_of_atoms": 0.4, "formation_energy_eV_per_atom": -0.257, "structure_is_from": "the Materials Project"}, {"formula": "CaCu5", "space_group": "P6/mmm", "share_of_atoms": 0.15, "formation_energy_eV_per_atom": -0.115, "structure_is_from": "the Materials Project"}], "energy_above_that_mixture_meV_per_atom": 13}, "notes_on_the_results": {"notes": ["The relaxed crystal is itself among the listed phases, one from Alexandria.", "No lower state came from starting with parallel or opposed spins."]}, "run_times": {"relaxation_and_ground_state": ["The learned potential PET-MAD, first guess at the structure, which DFT may not use (8 atoms): 15 s on 4 vCPUs (AMD EPYC).", "r²SCAN single point, 13 runs (8 atoms): from 23 s (180 k-points, light settings) to 73 s (180 k-points, spin-polarised, light settings) on 4 vCPUs, summing to 9.6 min.", "r²SCAN relaxation, 2 runs (8 atoms): 12 s (192 k-points, 4 steps) and 20 s (432 k-points, 5 steps) on 16 vCPUs (AMD EPYC).", "r²SCAN single point with band energies (8 atoms, 240 k-points, bands at 219 k-points): 15 s on 16 vCPUs (AMD EPYC).", "Together these used 52 vCPU-minutes."]}}